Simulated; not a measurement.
{"formula": "EuPtSbO6", "space_group": "P-31c", "property": "magnetic ground state among collinear orders", "method": {"name": "r²SCAN", "program": "dft", "known_error": "On compounds whose moments are Eu's in our tests, it told rightly whether a magnet has a net moment or is an antiferromagnet in 40 of 65, gave a net moment to 25 of the 51 antiferromagnets, and gave moments to all 6 that have no magnetic order. Its competing phases and elements may have used any of our builds. Put on one zero, their energies agreed within 0.13 meV per atom in nine of ten, but about one magnetic run in fifty ended in another state."}, "notes": ["The moments are spins alone, and a site's is that within a sphere whose radius is about 0.4 of its atom's shortest bond.", "The values with spin–orbit coupling rest on a further run, with no atom moved and the spins started along c. All the others leave it out.", "r²SCAN puts Eu's filled 4f levels too high, which narrows the gap of a compound of divalent Eu or closes it, and its volume can be 5% too small. It also binds trivalent Eu too weakly, by about 0.6 eV for each Eu atom beyond its usual error, in our test against measurement.", "Beside the open 4f shell of trivalent Ce, Eu or Yb, the gap in r²SCAN usually opens at the 4f levels, and was 4 to 8 times too narrow in our tests on five oxides."], "caution": "Some of these results are doubtful; see the notes after them.", "values": {"magnetic_order": "ferromagnetic", "kind_of_order_is_decided_in_this_method": true, "net_moment_μB_per_formula_unit": 6.0, "magnetisation_T": 0.59, "site_moments_μB": {"Eu": 6.05, "Pt": -0.04, "O": -0.03}, "with_spin_orbit": {"sizes_of_spin_moments_μB": {"Eu": 6.03}, "net_spin_moment_μB_per_formula_unit": 6.0}, "without_it_on_the_same_k_points": {"sizes_of_spin_moments_μB": {"Eu": 6.05}, "net_spin_moment_μB_per_formula_unit": 6.0}, "list_of_orders_from_another_structure_or_filling": [{"order": "parallel spins", "energy_meV_per_magnetic_atom": 0}, {"order": "spins opposed in none of the Eu–Eu pairs at 5.00 Å, all at 5.23 Å and half at 5.26 Å", "energy_meV_per_magnetic_atom": 1.3}, {"order": "spins opposed in none of the Eu–Eu pairs at 5.00 Å, none at 5.23 Å and all at 5.26 Å", "energy_meV_per_magnetic_atom": 2.1}, {"order": "spins opposed in all of the Eu–Eu pairs at 5.00 Å, none at 5.23 Å and all at 5.26 Å", "energy_meV_per_magnetic_atom": 2.6}]}, "structure": {"cell": {"a": 5.249, "c": 10.01}, "sites": [["Eu", "2b", 0, 0, 0], ["Pt", "2c", "1/3", "2/3", 0.25], ["Sb", "2d", "2/3", "1/3", 0.25], ["O", "12i", 0.0017, 0.3617, 0.6414]], "relaxed_in": "r²SCAN", "starting_structure": "a guess, made by putting other elements into another crystal's structure, and relaxing or resizing it with learned potentials"}, "ground_state": {"method": "r²SCAN", "program": "dft", "energy_above_hull_meV_per_atom": 0}, "notes_on_the_results": {"notes": ["By their coarse meshes of k-points, the list's energies can be several meV off.", "The runs in the list of orders had another structure, spin state or filling of the orbitals than the ground state, so their energies don't measure the coupling of its spins.", "Its Eu has a moment of about 6 μB, which marks it as trivalent, or nearly so. The real trivalent ion has no moment in its ground state, since its orbital moment, which is left out here, cancels its spin. r²SCAN also puts its one empty majority-spin 4f level at or just above the Fermi level, which closes any real gap or makes it far too narrow.", "This is the lowest state found from 16 collinear starts. The list's distances and energies, per Eu, are from rougher runs with fewer k-points, on one structure close to the final one. With the two compared states relaxed and with the full k-points, the best other state lies 1.3 meV per Eu higher. The list leaves out further states, from +2.9 up.", "Parallel spins gain 91 meV per Eu on leaving the crystal's symmetry, under which the electrons share a degenerate level's orbitals equally. That comes from filling some of those orbitals rather than others, together with the distortion, and mostly from the filling if the atoms hardly move.", "Spin–orbit coupling, which the search of orders leaves out, splits an f shell's levels by itself, so the real crystal may gain nothing by distorting.", "A distortion to a lower symmetry strains the crystal by up to 0.5% and shifts atoms by up to 0.01 Å, which is averaged out in the structure that is given."]}}